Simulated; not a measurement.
{"formula": "Li2HfTiIr2Ge2", "space_group": "P-4m2", "property": "effective masses", "method": {"name": "r²SCAN without spin–orbit coupling or phonons, as the bare bands' conductivity masses, averaged over each edge's carriers at 300 K", "program": "The DFT code and BoltzTraP2 26.3.1", "known_error": "In our tests against HSE06 with spin–orbit coupling, r²SCAN's mean masses were 8% off for the electrons of 12 semiconductors and 13% off for the holes of nine, which were mostly too light."}, "notes": ["A carrier's mass is the harmonic mean over directions.", "The distance to the next band is the least at one k-point, among the states within 0.1 eV of the edge.", "Spin–orbit coupling on its heavy atoms can change the masses markedly.", "The remaining notes are on the crystal's structure and ground state.", "In an intermetallic compound, boride, carbide or silicide of a transition metal, the gap in r²SCAN can be too wide as well as too narrow."], "structure": {"cell": {"a": 4.33, "c": 6.148}, "sites": [["Li", "2g", 0, 0.5, 0.2654], ["Hf", "1a", 0, 0, 0], ["Ti", "1c", 0.5, 0.5, 0.5], ["Ir", "2g", 0, 0.5, 0.7414], ["Ge", "1b", 0.5, 0.5, 0], ["Ge", "1d", 0, 0, 0.5]], "relaxed_in": "r²SCAN", "starting_structure": "a calculated one from the Open Quantum Materials Database"}, "values": {"electron_mass_mₑ": 0.88, "electron_masses_by_direction_mₑ": {"in the ab plane": 1.1, "along c": 0.61}, "electron_density_of_states_mass_mₑ": 0.86, "effective_density_of_conduction_states_at_300_K_per_cm3": 2e+19, "conduction_bottom_at": "M", "distance_to_the_next_conduction_band_eV": 0.28, "hole_mass_mₑ": 0.68, "hole_masses_by_direction_mₑ": {"in the ab plane": 0.56, "along c": 1.2}, "hole_density_of_states_mass_mₑ": 1.2, "effective_density_of_valence_states_at_300_K_per_cm3": 3.1e+19, "valence_top_at": "R", "distance_to_the_next_valence_band_eV": 0.05}, "ground_state": {"method": "r²SCAN", "program": "dft", "energy_above_hull_meV_per_atom": 4, "magnetic_order": "none"}, "run_times": {"this_property": ["r²SCAN single point with band energies, 3 runs (8 atoms, 72 k-points): from 11 s (bands at 46 k-points) to 25 s (bands at 259 k-points) on 4 vCPUs (Intel Xeon), summing to 50 s.", "r²SCAN single point with band energies, 3 runs (8 atoms, 72 k-points): from 20 s (bands at 272 k-points) to 21 s (bands at 320 k-points) on 16 vCPUs (Intel Xeon), summing to 62 s.", "BoltzTraP2, band interpolation and Boltzmann transport (8 atoms, 6 bands, 597 irreducible k-points): 31 s on 4 vCPUs (AMD EPYC).", "Together these used 22 vCPU-minutes."]}}